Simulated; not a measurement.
{"formula": "PdCu3Au7", "space_group": "P3m1", "property": "Mössbauer parameters", "of": {"nucleus": "197Au"}, "method": {"name": "r²SCAN", "program": "dft", "known_error": "Those of linear gold(I) were 11 to 38% too small, and those of square-planar gold(III) up to 1.9 mm/s off, most of all where the measured one is near zero."}, "notes": ["Spin–orbit coupling is left out, which can move the gradients at and beside Au. In our tests it moved some heavy elements' by next to nothing, and Bi's in Bi₂Se₃ by over half."], "caution": "Some of these results are doubtful; see the notes after them.", "values": {"sites": {"Au1": {"isomer_shift_mm_per_s": null, "quadrupole_splitting_mm_per_s": 1.34, "Vzz_1e21_V_per_m2": 12.6, "asymmetry": 0, "Vzz_axis": "along c"}, "Au2": {"isomer_shift_mm_per_s": null, "quadrupole_splitting_mm_per_s": 1.5, "Vzz_1e21_V_per_m2": 13.6, "asymmetry": 0.46, "Vzz_axis": "at 49° to its shortest bond (to Cu)"}, "Au3": {"isomer_shift_mm_per_s": null, "quadrupole_splitting_mm_per_s": 1.04, "Vzz_1e21_V_per_m2": 9.69, "asymmetry": 0.22, "Vzz_axis": "at 46° to its shortest bond (to Cu)"}}}, "structure": {"cell": {"a": 5.661, "c": 6.599}, "sites": [["Pd", "1a", 0, 0, 0], ["Cu", "3d", 0.156, 0.844, 0.3172], ["Au", "1b", "1/3", "2/3", 0.6156], ["Au", "3d", 0.5012, 0.4988, 0.0152], ["Au", "3d", 0.8317, 0.1683, 0.6356]], "relaxed_in": "r²SCAN", "starting_structure": "a calculated one from the Alexandria database"}, "ground_state": {"method": "r²SCAN", "program": "dft", "energy_above_hull_meV_per_atom": 78, "magnetic_order": "none"}, "notes_on_the_results": {"notes": ["The parameters are for atoms at rest. Velocities are for the γ ray of 77.3 keV. The splitting has the sign of eQVzz, for the ground level's tabulated quadrupole moment Q of +547 mb (Stone, IAEA, INDC(NDS)-0833, 2021). A site's number counts its element's sites in the structure's order.", "At Au1 the isomer shift comes out as +0.78 mm/s.", "At Au2 the isomer shift comes out as +0.88 mm/s.", "At Au2, a coarser mesh of k-points changes the quadrupole splitting by 0.08 mm/s.", "At Au3 the isomer shift comes out as +0.58 mm/s.", "At Au3, a coarser mesh of k-points changes the quadrupole splitting by 0.06 mm/s.", "By Löwdin's projections in the DFT code, Au1's d orbitals hold 9.76 electrons, and dxy + dx²−y² − (dxz + dyz)/2 − dz² is −0.03, with z along the axis of Vzz; Au2's d orbitals hold 9.76 electrons, and dxy + dx²−y² − (dxz + dyz)/2 − dz² is −0.04, with z along the axis of Vzz; Au3's d orbitals hold 9.76 electrons, and dxy + dx²−y² − (dxz + dyz)/2 − dz² is −0.03, with z along the axis of Vzz. These counts move charge from anions to cations, so they compare only between sites with like neighbours, and to about 0.03 electron. A positive imbalance makes Vzz more positive, but uneven p orbitals, which aren't counted, often outweigh it.", "The isomer shift is against a source in Pt, from the density at the nucleus by a straight line that is fitted to the measured shifts of 12 sites. It misses those by nearly a fifth of their range, so the shift isn't given as a value."]}, "run_times": {"this_property": ["r²SCAN single point with electric field gradients (11 atoms, 1,152 k-points): 2.3 min on 4 vCPUs (Intel Xeon).", "r²SCAN single point with electric field gradients on a coarser k-mesh as a check (11 atoms, 486 k-points): 24 s on 4 vCPUs (Intel Xeon).", "r²SCAN single point (11 atoms, 486 k-points): 91 s on 4 vCPUs (Intel Xeon).", "Together these used 17 vCPU-minutes."]}}